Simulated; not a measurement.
{"formula": "Pt7Sn", "space_group": "Fm-3m", "property": "Bader charges", "method": {"name": "r²SCAN, with Bader's analysis of the density", "program": "our DFT code", "known_error": "In our tests on over 100 crystals, our DFT code's and VASP's mean charges of an element differed by 0.01 e in the median, and by about 0.3 e at most, in perchlorates, where our DFT code's match a calculation with all the electrons."}, "notes": ["Sites are numbered by element in the order of the structure's list, and are given only where an element's atoms differ by 0.05 e or more.", "A Bader charge is not an oxidation state: in a salt it's usually smaller, and in an alloy it also counts how the atoms share the space.", "Our own script averages the atoms' charges, and gives any maximum of the density on a bond between two like atoms of a non-metal or metalloid to those atoms.", "Electrons between the atoms, as in an electride, count as an atom's unless the density has a maximum there.", "The values leave out spin–orbit coupling."], "structure": {"cell": {"a": 7.967}, "sites": [["Pt", "4a", 0, 0, 0], ["Pt", "24d", 0, 0.25, 0.25], ["Sn", "4b", 0.5, 0.5, 0.5]], "relaxed_in": "r²SCAN", "starting_structure": "a calculated one, made by putting other elements into a structure from the Materials Project or the Crystallography Open Database and relaxing it with the learned potential PET-OMat"}, "values": {"mean_charges_e": {"Pt": -0.18, "Sn": 1.25}, "charges_of_unlike_sites_e": {"Pt1": -0.01, "Pt2": -0.21}, "mean_basin_volumes_Å3": {"Pt": 16.2, "Sn": 13.1}}, "ground_state": {"method": "r²SCAN", "program": "our DFT code", "energy_above_hull_meV_per_atom": 10, "magnetic_order": "none"}, "run_times": {"this_property": ["Our DFT code, r²SCAN single point with Bader charges (8 atoms, 9×9×9 k-mesh): 11 s on 4 vCPUs (AMD EPYC)."]}}